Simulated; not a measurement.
{"formula": "Ba3YB9O18", "space_group": "P6_3/m", "property": "large polarons", "method": {"name": "r²SCAN, by Fröhlich's model and Feynman's solution of it, from the band masses, the Born charges and the vibrations at Γ", "program": "dft", "known_error": "In our tests on six simple semiconductors and halides, the electrons' coupling lay within 20% of the value that follows from measurements in five (listed by Devreese, arXiv:cond-mat/0004497) and was half of it in CuCl (whose measured phonon we took from memory), and holes, edges of d or f bands and compounds of Pb, Bi or Po weren't tested."}, "notes": ["The remaining notes are on the crystal's structure and ground state.", "The gap in r²SCAN is typically 20 to 30% too narrow, by our tests."], "caution": "Some of these results are doubtful; see the notes after them.", "values": {"electron_frohlich_coupling": null, "electron_polaron_binding_meV": null, "electron_polaron_mass_m_e": null, "hole_frohlich_coupling": null, "hole_polaron_binding_meV": null, "hole_polaron_mass_m_e": null, "mean_longitudinal_polar_phonon_meV": null}, "structure": {"cell": {"a": 7.215, "c": 16.859}, "sites": [["Ba", "2a", 0, 0, 0.25], ["Ba", "4f", "1/3", "2/3", 0.1303], ["Y", "2b", 0, 0, 0], ["B", "6h", 0.4951, 0.1165, 0.25], ["B", "12i", 0.1647, 0.4495, 0.5824], ["O", "6h", 0.0814, 0.4143, 0.25], ["O", "6h", 0.458, 0.2905, 0.25], ["O", "12i", 0.0042, 0.2495, 0.5828], ["O", "12i", 0.1234, 0.62, 0.5816]], "relaxed_in": "r²SCAN", "starting_structure": "a measured one from the Crystallography Open Database"}, "ground_state": {"method": "r²SCAN", "program": "dft", "energy_above_hull_meV_per_atom": 8, "magnetic_order": "none"}, "notes_on_the_results": {"notes": ["A vibration at Γ is imaginary, at 38i cm⁻¹, so the crystal would distort. That vibration's kinetic energy is 81% Ba and 15% O. The model can't be solved with that vibration. ε∞, which doesn't depend on the vibrations, is 2.83."]}, "run_times": {"this_property": ["r²SCAN DFPT Γ-point phonons, permittivity and Born charges with their ground state (62 atoms, 32 k-points, further k-points of its own for the field's response): 4.2 min on 16 vCPUs (AMD EPYC).", "r²SCAN single point with band energies, 3 runs (62 atoms, 32 k-points): from 11 s (bands at 1 k-point) to 53 s (bands at 71 k-points) on 16 vCPUs (AMD EPYC), summing to 1.7 min.", "Together these used 95 vCPU-minutes."]}}